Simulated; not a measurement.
{"formula": "Ba2Zn2Ge", "space_group": "C2/m", "property": "relaxed structure and formation energy", "method": {"name": "r²SCAN", "program": "dft", "known_error": "On alloys and other crystals with few anions or none in our tests, it missed measured formation enthalpies by 0.05 eV per atom and volumes by 1.5% on average. Its competing phases and elements may have used any of our builds. Put on one zero, their energies agreed within 0.13 meV per atom in nine of ten, but about one magnetic run in fifty ended in another state."}, "notes": ["A learned potential took the relaxation's first steps, and DFT finished it. No distortion of lower symmetry was looked for, except any that an order of spins or orbitals brings, so the crystal may be unstable against one.", "The hull is built from a list of measured and predicted phases of these elements, in the same method. Most of those were relaxed by a learned potential and then loosely by DFT, which in a few left the potential's cell as it was.", "The states at the Fermi level are averaged over about 0.1 eV.", "A label such as Ba1 counts that element's sites, in the structure's order.", "The formation energy is relative to bcc Ba, hcp Zn and diamond Ge.", "Our list of phases has no other structure of this formula, so none was compared."], "caution": "Some of these results are doubtful; see the notes after them.", "structure": {"cell": {"a": 12.467, "b": 4.414, "c": 12.209, "beta": 112.71}, "sites": [["Ba", "4i", 0.0958, 0, 0.3957], ["Ba", "4i", 0.3029, 0, 0.869], ["Zn", "4i", 0.0343, 0, 0.9097], ["Zn", "4i", 0.3751, 0, 0.3623], ["Ge", "4i", 0.4317, 0, 0.1785]], "relaxed_in": "r²SCAN", "before_relaxation": {"source": "a calculated one from the Alexandria database", "space_group": "C2/m", "cell": {"a": 12.547, "b": 4.473, "c": 12.245, "beta": 113.11}, "sites": [["Ba", "4i", 0.0986, 0, 0.3949], ["Ba", "4i", 0.3017, 0, 0.8677], ["Zn", "4i", 0.035, 0, 0.9097], ["Zn", "4i", 0.3804, 0, 0.3699], ["Ge", "4i", 0.43, 0, 0.1784]]}}, "values": {"formation_energy_eV_per_atom": -0.404, "energy_above_hull_meV_per_atom": 75, "cohesive_energy_eV_per_atom": 2.58, "band_gap_eV": 0.0, "states_at_fermi_level_per_eV_per_atom": 0.5, "unenhanced_sommerfeld_coefficient_mJ_per_K2_per_mol_of_atoms": 1.17, "density_g_per_cm3": 5.12, "volume_Å3_per_atom": 30.99, "magnetic_order": "ferromagnetic", "kind_of_order_is_decided_in_this_method": false, "net_moment_μB_per_formula_unit": 0.18, "dimensions_of_bonding": 3, "is_polar": false, "nearest_neighbours_Å": {"Zn–Ge": 2.56, "Ba–Zn": 3.43}, "neighbours": {"Ba1": "6 Zn at 3.43 to 3.66 Å, 2 Ge at 3.45 Å and 7 Ba at 4.11 to 4.48 Å", "Ba2": "7 Zn at 3.47 to 3.60 Å and 4 Ge (1 at 3.49, 2 at 3.53 and 1 at 3.57 Å)", "Zn1": "2 Ge at 2.56 Å, 1 Zn at 2.66 Å and 6 Ba at 3.44 to 3.57 Å", "Zn2": "1 Ge at 2.60 Å, 7 Ba at 3.43 to 3.66 Å and 1 Zn at 3.59 Å", "Ge": "3 Zn (2 at 2.56 and 1 at 2.60 Å) and 6 Ba at 3.45 to 3.57 Å"}, "lowest_mixture_of_other_formulas": [{"formula": "Ba2Ge", "space_group": "Pnma", "share_of_atoms": 0.4, "formation_energy_eV_per_atom": -0.64, "structure_is_from": "the Materials Project"}, {"formula": "BaZn5", "space_group": "Cmcm", "share_of_atoms": 0.4, "formation_energy_eV_per_atom": -0.26, "structure_is_from": "the Materials Project"}, {"formula": "BaZnGe", "space_group": "P6_3/mmc", "share_of_atoms": 0.2, "formation_energy_eV_per_atom": -0.596, "structure_is_from": "the Materials Project"}], "energy_above_that_mixture_meV_per_atom": 75}, "notes_on_the_results": {"notes": ["The relaxed crystal is itself among the listed phases, one from Alexandria.", "The magnetic order is undecided, since a rougher run with opposed spins, which are slight within the atomic spheres, ended near or below parallel spins and wasn't followed up. DFT often gives a metal weak moments that the real one lacks, so this one's may not be real."]}, "run_times": {"relaxation_and_ground_state": ["The learned potential PET-MAD, first guess at the structure, which DFT may not use (10 atoms): 14 s on 4 vCPUs (Intel Xeon).", "r²SCAN single point, 2 runs (10 atoms): 19 s (135 k-points, light settings) and 47 s (36 k-points, spin-polarised) on 4 vCPUs (Intel Xeon).", "r²SCAN single point, 10 runs (spin-polarised): from 9 s to 73 s (both of those: 10 atoms, 135 k-points, light settings) on 16 vCPUs, summing to 3.6 min.", "r²SCAN relaxation, 2 runs (10 atoms, 135 k-points, spin-polarised, 6 steps): 26 to 28 s each on 16 vCPUs (AMD EPYC).", "r²SCAN single point with band energies (10 atoms, 288 k-points, bands at 218 k-points, spin-polarised): 35 s on 16 vCPUs (AMD EPYC).", "Together these used 86 vCPU-minutes."]}}